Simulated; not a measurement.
{"fragment": "Al", "formula": "Al", "covered_by": "Al(CH3)*, 8 in the cell, or 5.7 a nm²", "face": "Al₃Ti(110)", "about": "Part of a network of reactions for the thermal atomic layer deposition of Al3Ti on itself. The slab was cut from the crystal at rev-vdW-DF2's lattice (a = 3.833, c = 8.610 Å), and is 8.1 Å thick, with its lowest 57% of atoms held and Al outermost. In rev-vdW-DF2 it had the lowest surface energy of 23 endings of 9 low-index faces that aren't polar, each in its smallest cell, at chemical potentials midway between those of the film's equilibria with its two neighbouring solids. In rev-vdW-DF2's tests of this slab with Cl, CO and an adatom, a finer k-mesh than the energies' moved an energy of adsorption by up to 0.03 eV (1.9%), a wider cell (where the site was the same) by 0.007 eV (0.5%), and more held layers by 0.07 eV (4.5%), where the percentages are of those energies' mean size.", "method": "Plane-wave PAW DFT in our DFT code. rev-vdW-DF2 made the structures and vibrations, from starts that learned potentials proposed, and r²SCAN+rVV10, optB88-vdW and RPBE are single points on those structures. optB88-vdW is close kin to rev-vdW-DF2, so their agreement shows little. RPBE has no dispersion, so it binds large fragments too weakly, to the slab and to each other. A star marks what is adsorbed. Energies are electronic, with no zero-point energy unless they say so. PET-MAD ran with D3 dispersion. The slab is Al66Ti18, with its lowest 48 atoms held, in a cell of 1.40 nm² by 25 Å, with a dipole correction. Its k-mesh is 2×2 shifted for structures and 3×3 shifted for energies, which are extrapolated from a Gaussian smearing of 0.2 eV. Each energy had a search for lower electronic states. rev-vdW-DF2's also tested for a magnet, and the other methods have spin only where it found one. In a bond or a structure the slab's atoms are marked (s) and the layer's (l), and z is from the slab's highest atom under the layer alone. Atoms count as bonded within 1.22 times the sum of their covalent radii plus 0.1 Å, and hollows of different stacking aren't told apart. Wavenumbers are with the slab held still, so by the reduced mass the stretch of a bond to one of its atoms is too low, by up to about half where that atom is much the lighter. The layer is held still too, so the stretch of a heavy atom's bond to one of its light atoms can be several times too low. The layer's copies are spectators, and whatever the equation names is added to them. Every structure has that same count, which stay whole on the slab but are arranged anew, and its energy is taken against the layer alone, as its own search arranged it, which needn't be the lowest way. What is added can squeeze the spectators into the rest of a small cell, which can cost more than on a wide face at this coverage. Only a metal atom that is added, bare or in a complex, may bond to spectators, and not if one of its ligands is their like. Any other bond to one counts as another species, and so as another step. Whether such a layer would form, or last at a process's temperature, isn't tested here.", "the_layer_alone_in_rev-vdW-DF2": {"copies_by_their_bonds": {"Al to 5 Al": 3, "Al to 4 Al and 1 Ti": 2, "Al to 2 Al": 2, "Al to 3 Al and 1 Ti": 1}, "contacts_of_bonding_length_between_copies": {"Al–Al": 6}}, "known_errors": ["Against 9 binding energies of H, O and small molecules on Ru, Rh and Ir, derived from measurements, the mean absolute error was 0.33 eV (29% of the mean size) in rev-vdW-DF2, 0.49 (43%) in r²SCAN+rVV10, 0.33 (29%) in optB88-vdW and 0.29 (25%) in RPBE. In rev-vdW-DF2, all of them were too strong. RPBE's error is mostly that of NH₃ and two alkanes, which it binds too weakly or not at all. In rev-vdW-DF2, 7 differences between them of over 0.2 eV (0.61 on average) were 25% off, and 100% had the right sign. So rev-vdW-DF2 missed our pass mark (0.2 eV and 25%, with differences under 50% off and 85% right in sign). Trends between faces are barely tested. No measured case had a halogen, a precursor or a large ligand, or was on Mo or a compound.", "That check is of clean faces. Among spectators only two values were checked, water's binding among O on Ru and CO's barrier to burning among O on Rh (with 0.44 of a layer, against the measured 0.5), and the mean absolute error was 0.18 eV (20% of the mean size) in rev-vdW-DF2, 0.33 (37%) in r²SCAN+rVV10, 0.18 (21%) in optB88-vdW and 0.27 (30%) in RPBE. These are too few for a pass.", "A lower arrangement may exist. A fragment that is no step's reactant has seldom had such a start.", "Of 161 random states and tops on covered faces, a search twice as long from another seed found one lower by over 0.1 eV for 29 (18%), by 1.12 eV at most, and only a higher one for 25. It found one for 1 of the 2 that had none.", "In 14 random cases with no spin in the narrower cells, VASP's r²SCAN+rVV10 gave the saddles' heights over their two ends within 0.008 eV of this program's on average (1.0% of their mean size), and 0.04 eV at worst."], "search": "The learned potential PET-MAD relaxed 68 starts, and then 32 changes to the lowest. Some were set aside, as a spectator broke up (2 starts). Another learned potential relaxed the lowest again. DFT relaxed 5 of the proposed structures.", "reaction": "Al(solid) → Al*", "its_energy_eV": {"covered": {"rev-vdW-DF2": -0.19, "r²SCAN+rVV10": -0.16, "optB88-vdW": -0.19, "RPBE": -0.08, "range": "0.11 eV, 71% of their mean size (0.03 eV without RPBE)", "signs": "agree"}, "clean": {"rev-vdW-DF2": 0.03, "r²SCAN+rVV10": 0.07, "optB88-vdW": 0.0, "RPBE": 0.03}}, "rise_from_the_clean_face_eV": {"rev-vdW-DF2": -0.21, "r²SCAN+rVV10": -0.23, "optB88-vdW": -0.19, "RPBE": -0.11, "range": "0.12 eV, 65% of their mean size (0.04 eV without RPBE)", "signs": "agree"}, "in_rev-vdW-DF2": {"bonded": "Al to 5 Al; Al to a spectator's Al (×2)", "bonded_on_the_clean_face": "Al to 5 Al", "bonds_to_the_slab_Å": {"Al1–Al(s)": [2.7, 2.77, 2.83, 2.83, 2.86]}, "bader_charge_e": -0.15, "work_function_eV": {"the_layer_alone": 4.34, "with_it": 4.39}, "wavenumbers_cm-1": "186 194 206", "to_the_nearest_spectators_Å": ["Al1–Al(l) 2.80", "Al1–Al(l) 2.90", "Al1–Al(l) 4.14"], "structure_Å": "Al1 0.00 0.00 1.14; Al(s) 0.07 0.01 -1.56; Al(s) -1.29 2.16 -0.15; Al(s) 1.38 -2.11 -0.16; Al(s) 1.38 2.15 -0.14; Al(s) -1.31 -2.14 -0.03; Al(l) 2.80 0.02 1.22; Al(l) -2.90 -0.03 1.24; Al(l) -2.67 -2.98 2.20"}, "run_times": ["a search for a fragment's layers with the learned potential PET-MAD (194 atoms): 8,854 s on 16 vCPUs (AMD EPYC).", "anneals by molecular dynamics, and relaxations with a learned potential, and not DFT (124 atoms): 138 s on one shared H100.", "relaxations with a learned potential, and not DFT, 2 runs (124 to 125 atoms): 2 s each on one shared H100.", "rev-vdW-DF2 relaxation of a slab in our DFT code, 10 runs (124 to 125 atoms): 148 to 685 s each on 16 vCPUs (AMD EPYC, Intel Xeon).", "rev-vdW-DF2 single point on a slab in our DFT code, with a search for lower electronic states, 6 runs (124 to 125 atoms): 35 to 462 s each on 16 vCPUs (AMD EPYC, Intel Xeon).", "a search for a fragment's poses with the learned potential PET-MAD (85 atoms): 59 s on 16 vCPUs (AMD EPYC).", "a search for a fragment's poses among spectators with the learned potential PET-MAD (125 atoms): 587 s on 16 vCPUs (AMD EPYC).", "r²SCAN+rVV10 single point on a slab in our DFT code, with a search for lower electronic states, 3 runs (124 to 125 atoms): 127 to 183 s each on 16 vCPUs (AMD EPYC, Intel Xeon).", "optB88-vdW single point on a slab in our DFT code, with a search for lower electronic states, 3 runs (124 to 125 atoms): 47 to 52 s each on 16 vCPUs (AMD EPYC).", "RPBE single point on a slab in our DFT code, with a search for lower electronic states, 3 runs (124 to 125 atoms): 31 to 48 s each on 16 vCPUs (AMD EPYC).", "rev-vdW-DF2 force constants of an adsorbate by finite differences in our DFT code (125 atoms): 166 s on 16 vCPUs (Intel Xeon)."]}